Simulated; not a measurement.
{"formula": "Ti2MoRh", "space_group": "P4/mmm", "property": "orbital make-up of the electronic states", "method": {"name": "r²SCAN, with Löwdin's projections of the states", "program": "our DFT code", "known_error": "In our tests on 61 crystals, our DFT code and VASP agreed within 0.05 eV on a centre and 1 point on a share nine times in ten, but another choice of orbitals often changes a share by 10 to 60% of itself, and typically moves a centre by 0.1 eV, or by 0.3 for an early metal's d and 0.7 for a metal's p."}, "notes": ["Our DFT code projects the states on free atoms' orbitals, made orthogonal by Löwdin's method, and our own script averages over energy, so counts and shares are approximate.", "A shell's centre is the mean energy of the middle 80% of its filled states, over all its element's atoms, and its marks are the means around their 10% and 90% points. Its count includes its share of the bonds, so a formally empty shell has one too.", "Energies are from the Fermi level, and states are counted down to −12 eV, or −17 for Ti 3d and Mo 4d. A shell may have gaps between its marks, so its centre is a mean and needn't be a level. Weight in a distant band can pull a mark far out, and the centre too.", "Densities of states are of both spins, and are converged to about 5%, except beside narrow peaks and in dips. Those at the Fermi level are averaged over about 0.1 eV, so beside a steep edge they take in its tail.", "The rest of the states lies in shells that aren't named, such as most elements' outer s, or in no orbital, as between the atoms. Most metals' empty p shells aren't projected on, so their neighbours' counts and shares take in part of that weight."], "caution": "The crystal's structure or ground state is in some doubt; see the notes after the results.", "values": {"filled_shells": {"Ti 3d": {"electrons_per_atom": 2.8, "centre_eV": -1.93, "lower_mark_eV": -4.0, "upper_mark_eV": -0.4}, "Mo 4d": {"electrons_per_atom": 5.5, "centre_eV": -1.85, "lower_mark_eV": -3.6, "upper_mark_eV": -0.5}, "Rh 4d": {"electrons_per_atom": 8.3, "centre_eV": -3.17, "lower_mark_eV": -4.3, "upper_mark_eV": -1.6}}, "states_at_the_fermi_level_per_eV_per_atom": 0.82, "mean_states_per_eV_per_atom_in_ranges_from_the_fermi_level": {"−1.5 to 0 eV": 1.05, "−0.3 to 0 eV": 0.77, "0 to 0.3 eV": 0.7, "0 to 1.5 eV": 0.83}, "shares_at_the_fermi_level_percent": {"Ti 3d": 38, "Mo 4d": 35, "Rh 4d": 13, "the rest": 14}, "states_at_the_fermi_level_per_eV_per_atom_of_its_element": {"Ti 3d": 0.62, "Mo 4d": 1.14, "Rh 4d": 0.42}}, "structure": {"cell": {"a": 3.108, "c": 6.278}, "sites": [["Ti", "2g", 0, 0, 0.2474], ["Mo", "1c", 0.5, 0.5, 0], ["Rh", "1d", 0.5, 0.5, 0.5]], "relaxed_in": "r²SCAN", "starting_structure": "a calculated one from the Open Quantum Materials Database"}, "ground_state": {"method": "r²SCAN", "program": "our DFT code", "energy_above_hull_meV_per_atom": 26, "magnetic_order": "none"}, "notes_on_the_results": {"notes": ["Within 1.5 eV of the Fermi level the density of states, per eV and atom and averaged over about 0.1 eV, is highest (1.41) at +1.25 eV. Within 1.5 eV of the Fermi level it is lowest (0.34) at +0.40 eV.", "The remaining notes are on the crystal's structure and ground state.", "Another structure of this formula, one from OQMD in space group P4/mmm too but with its atoms arranged differently, lies 9 meV per atom below the crystal."]}, "run_times": {"this_property": ["Our DFT code, r²SCAN single point with density of states (4 atoms, 726 k-points, 4,851-point k-mesh for the density of states): 14 s on 4 vCPUs (AMD EPYC)."]}}